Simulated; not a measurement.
{"step": "Rh(CH2CHCHCH2)(Cp)* → Rh(CH2CHCCH2)(Cp)* + H*", "covered_by": "(Cp)*, 3 in the cell, or 1.9 a nm²", "abbreviations": {"Cp": "cyclopentadienyl, C5H5"}, "face": "Rh(111)", "about": "Part of a network of reactions for the thermal atomic layer deposition of Rh on itself. The slab was cut from the crystal at rev-vdW-DF2's lattice (a = 3.811 Å), and is 6.6 Å thick, with its lowest 50% of atoms held. In rev-vdW-DF2's tests of this slab with Cl, CO and an adatom, a finer k-mesh than the energies' moved an energy of adsorption by up to 0.01 eV (0.6%), a wider cell (where the site was the same) by 0.04 eV (2.1%), and more held layers by 0.06 eV (3.0%), where the percentages are of those energies' mean size. The clean slab has no moment in rev-vdW-DF2, but r²SCAN+rVV10 has a magnetic state that is 3 meV an atom lower, which isn't used.", "method": "Plane-wave PAW DFT in our DFT code. rev-vdW-DF2 made the structures and vibrations, from starts that learned potentials proposed, and r²SCAN+rVV10, optB88-vdW and RPBE are single points on those structures. optB88-vdW is close kin to rev-vdW-DF2, so their agreement shows little. RPBE has no dispersion, so it binds large fragments too weakly, to the slab and to each other. A star marks what is adsorbed. Energies are electronic, with no zero-point energy unless they say so. PET-MAD ran with D3 dispersion. The slab is Rh100, with its lowest 50 atoms held, in a cell of 1.57 nm² by 25 Å, with a dipole correction. Its k-mesh is 2×2 shifted for structures and 3×3 for energies, which are extrapolated from a Gaussian smearing of 0.2 eV. Each energy had a search for lower electronic states. rev-vdW-DF2's also tested for a magnet, and the other methods have spin only where it found one. In a bond or a structure the slab's atoms are marked (s) and the layer's (l), and z is from the slab's highest atom under the layer alone. Atoms count as bonded within 1.22 times the sum of their covalent radii plus 0.1 Å, and hollows of different stacking aren't told apart. Wavenumbers are with the slab held still, so by the reduced mass the stretch of a bond to one of its atoms is too low, by up to about half where that atom is much the lighter. The layer is held still too, so the stretch of a heavy atom's bond to one of its light atoms can be several times too low. The layer's copies are spectators, and whatever the equation names is added to them. Every structure has that same count, which stay whole on the slab but are arranged anew, and its energy is taken against the layer alone, as its own search arranged it, which needn't be the lowest way. What is added can squeeze the spectators into the rest of a small cell, which can cost more than on a wide face at this coverage. Only a metal atom that is added, bare or in a complex, may bond to spectators, and not if one of its ligands is their like. Any other bond to one counts as another species, and so as another step. Whether such a layer would form, or last at a process's temperature, isn't tested here. Each reactant and product is at its lowest found, in a cell of its own with the whole layer. But Rh(CH2CHCHCH2)(Cp)* was sought by landing the free molecule, so a lower form may lie behind a barrier. A path may pass through such a form, and the values still count from the given one.", "the_layer_alone_in_rev-vdW-DF2": {"copies_by_their_bonds": {"C to 1 Rh (×5)": 3}}, "search": "The learned potential PET-MAD began 18 scans and 40 guesses with the bonds half made, tried tops in 160 further arrangements of the spectators, and refined the lowest. DFT tried 3 of its lowest paths, and a lower one may exist. Moves between sites, of the spectators too, are taken to be faster than the step.", "known_errors": ["Against 15 barriers of small molecules on Ru, Rh, Ir and NiAl, derived from measurements (three are those of functionals that match molecular beams, one of them RPBE), the mean absolute error was 0.41 eV (46% of the mean size) in rev-vdW-DF2, 0.50 (55%) in r²SCAN+rVV10, 0.35 (39%) in optB88-vdW and 0.16 (18%) in RPBE. On average rev-vdW-DF2 put the 7 from the gas 0.56 eV (77%) too low, the 5 splittings on the surface 0.29 eV (31%) too low and the 3 recombinations 0.28 eV (22%) too high. In rev-vdW-DF2, 29 differences between them of over 0.2 eV (0.87 on average) were 58% off, and 86% had the right sign. So rev-vdW-DF2 missed our pass mark (0.2 eV and 25%, with differences under 50% off and 85% right in sign). RPBE met it. Trends between faces are barely tested. No measured case had a halogen, a precursor or a large ligand, or was on Mo or a silicide.", "In all 26 whole reactions that were checked against tabulated enthalpies (of metal halides, carbonyls and RuO₄), all four methods put the way from the gaseous precursor to the film too far uphill, by a mean 1.6 to 1.9 eV a molecule (47% to 57% of the mean size). Their spread doesn't show this error, and how it's shared among the steps is unknown.", "That check is of clean faces. Among spectators only two values were checked, water's binding among O on Ru and CO's barrier to burning among O on Rh (with 0.44 of a layer, against the measured 0.5), and the mean absolute error was 0.18 eV (20% of the mean size) in rev-vdW-DF2, 0.33 (37%) in r²SCAN+rVV10, 0.18 (21%) in optB88-vdW and 0.27 (30%) in RPBE. These are too few for a pass.", "A lower arrangement may exist. A fragment that is no step's reactant has seldom had such a start.", "Of 161 random states and tops on covered faces, a search twice as long from another seed found one lower by over 0.1 eV for 29 (18%), by 1.12 eV at most, and only a higher one for 25. It found one for 1 of the 2 that had none.", "In 14 random cases with no spin in the narrower cells, VASP's r²SCAN+rVV10 gave the saddles' heights over their two ends within 0.008 eV of this program's on average (1.0% of their mean size), and 0.04 eV at worst."], "outcome": "The top is a saddle that was converged on DFT's forces, with a negative curvature along its mode. DFT relaxations from its two sides gave the structures before and after it. Those could stop at 0.05 eV/Å, so either may be a shelf and no true minimum. It's the highest point of a path of several stages, not all of which DFT followed.", "top_above_the_reactants_eV": {"covered": {"rev-vdW-DF2": 0.72, "r²SCAN+rVV10": 0.59, "optB88-vdW": 0.92, "RPBE": 1.22, "range": "0.63 eV, 73% of their mean size (0.33 eV without RPBE)"}, "clean": {"rev-vdW-DF2": 0.65, "r²SCAN+rVV10": 0.6, "optB88-vdW": 0.76, "RPBE": 0.89}}, "top_above_the_free_molecule_eV": {"covered": {"rev-vdW-DF2": -0.93, "r²SCAN+rVV10": -1.45, "optB88-vdW": -0.74, "RPBE": 2.62, "range": "4.07 eV, 284% of their mean size (0.71 eV without RPBE)", "signs": "differ, but only by RPBE's"}, "clean": {"rev-vdW-DF2": -2.18, "r²SCAN+rVV10": -2.69, "optB88-vdW": -2.04, "RPBE": 0.31}}, "rise_of_the_top_from_the_clean_face_eV": {"rev-vdW-DF2": 1.25, "r²SCAN+rVV10": 1.24, "optB88-vdW": 1.3, "RPBE": 2.31, "range": "1.07 eV, 70% of their mean size (0.06 eV without RPBE)", "signs": "agree"}, "entrance": "PET-MAD pressed the molecule through the layer onto the slab and lifted it off in several ways, and DFT relaxed only the highest point of the lowest one or two, with the height of its centre held and springs that keep its bonds from stretching far, which can raise it. A point whose layer then moved by over 0.8 Å is passed over, so the easiest way in may be lower. It lay 4.7 Å from the slab, and at -0.33 eV against the free molecule in rev-vdW-DF2. So no clear barrier over the gas was seen, but the potential may hide one further in.", "rates": {"about": "By transition-state theory, at kT/h over the highest in free energy of the top and the two sides, with no tunnelling, diffusion or count of equivalent paths. Where two fragments meet, a constant is per site, and is to be multiplied by both coverages. The adsorbate's atoms vibrate harmonically on a rigid slab, with imaginary modes and those under 50 cm⁻¹ raised to that, which understates the entropy of what is loosely bound. They leave out the layer's own vibrations and the entropy of its arrangements. The products apart have no energy here, so no rise to them is counted.", "°C": [200, 300, 400], "forward": {"rev-vdW-DF2_zero_point_change_to_the_top_eV": -0.18, "rev-vdW-DF2_prefactor_over_the_top_at_300_°C_per_s": "9.2e+11", "log10_rate_constant_per_s": {"rev-vdW-DF2": [6.2, 7.2, 8.0], "r²SCAN+rVV10": [7.5, 8.3, 8.9], "optB88-vdW": [4.1, 5.5, 6.5], "RPBE": [0.8, 2.8, 4.2], "range": [6.7, 5.5, 4.7], "range_without_RPBE": [3.4, 2.8, 2.4]}}, "from_the_gas": {"about": "Of an ideal gas that is trapped at every collision, and then either leaves or takes this step, on 15 sites a nm². It assumes a free way to where the path begins, which may be a ready hole in the layer, so the real chance may be orders of magnitude lower.", "collisions_per_site_and_s_at_10_Pa": [5400.0, 4900.0, 4500.0], "log10_chance_per_collision_if_the_way_in_is_free": {"rev-vdW-DF2": [0.0, 0.0, 0.0], "r²SCAN+rVV10": [0.0, 0.0, 0.0], "optB88-vdW": [0.0, 0.0, -0.3], "RPBE": [-33.2, -28.5, -25.2], "range": [33.2, 28.5, 25.2], "range_without_RPBE": [0.0, 0.0, 0.3]}}}, "in_rev-vdW-DF2": {"apart": {"Rh(CH2CHCHCH2)(Cp)*": "Rh to 4 Rh; C to 1 Rh (×4)", "H*": "H to 3 Rh"}, "along_the_path": {"before": {"eV_against_the_top_on_the_structures_mesh": -0.35, "parting_C5–H6_Å": 1.1, "bonded": "Rh to 4 Rh; C to 1 Rh (×6)"}, "top": {"eV_against_the_top_on_the_structures_mesh": 0.0, "parting_C5–H6_Å": 1.53, "bonded": "Rh to 4 Rh; C to 2 Rh (×2); H to 1 Rh (×2); C to 1 Rh (×4)"}, "after": {"eV_against_the_top_on_the_structures_mesh": -0.74, "parting_C5–H6_Å": 2.8, "bonded": "Rh to 4 Rh; C to 2 Rh (×2); H to 1 Rh; H to 3 Rh; C to 1 Rh (×4)"}}, "at_the_top": {"bonds_to_the_slab_Å": {"Rh1–Rh(s)": [2.51, 2.58, 2.82, 3.12], "C2–Rh(s)": [2.14, 2.41], "H3–Rh(s)": [1.91], "C5–Rh(s)": [2.07, 2.23], "H6–Rh(s)": [1.61], "C12–Rh(s)": [2.18], "C14–Rh(s)": [2.17], "C16–Rh(s)": [2.11], "C18–Rh(s)": [2.16]}, "own_bonds_Å": {"C2–C5": 1.43, "Rh1–C7": 2.09, "C5–C7": 1.47, "Rh1–C9": 2.14, "C7–C9": 1.42, "C12–C14": 1.44, "C14–C16": 1.47, "C16–C18": 1.5, "Rh1–C20": 2.03, "C12–C20": 1.5, "C18–C20": 1.48}, "bader_charge_e": -0.45, "bader_charges_e": {"Rh1": 0.26, "C2": -0.15, "C5": -0.16, "C7": -0.05, "C9": -0.12, "C12": -0.08, "C14": -0.1, "C16": -0.09, "C18": -0.09, "C20": -0.06}, "work_function_eV": {"the_layer_alone": 4.02, "with_it": 3.76}, "wavenumbers_cm-1": "818i 92 94 134 162 182 225 251 264 271 329 337 364 379 394 403 426 536 557 568 598 662 700 714 730 750 765 788 815 856 870 889 894 917 937 946 971 973 1020 1024 1038 1046 1175 1202 1223 1249 1258 1316 1327 1358 1434 1457 1920 2622 2857 2981 2994 3004 3015 3026 3079 3088 3095", "to_the_nearest_spectators_Å": ["H19–H(l) 1.71", "H4–H(l) 1.80", "H15–H(l) 2.02"], "structure_Å": "Rh1 0.00 0.00 1.90; C2 -2.82 -2.27 1.73; H3 -3.47 -3.19 1.67; H4 -3.25 -1.66 2.54; C5 -1.40 -2.43 1.65; H6 -0.79 -3.83 1.53; C7 -0.49 -1.88 2.67; H8 0.43 -2.46 2.82; C9 -0.85 -0.91 3.64; H10 -0.24 -0.81 4.54; H11 -1.89 -0.58 3.76; C12 2.81 -1.26 2.17; H13 2.70 -2.27 2.54; C14 4.09 -0.65 1.92; H15 5.05 -1.13 2.13; C16 3.95 0.82 1.89; H17 4.68 1.42 2.45; C18 2.49 1.07 2.11; H19 2.18 1.98 2.63; C20 1.88 -0.17 2.64; H21 1.75 -0.20 3.74; Rh(s) -2.20 -1.15 0.01; Rh(s) -0.88 1.22 -0.19; Rh(s) 0.52 -1.19 -0.25; Rh(s) 1.79 1.18 0.07; Rh(s) -3.59 -3.47 -0.21; Rh(s) -0.82 -3.48 -0.04; Rh(s) 3.18 -1.19 0.03; Rh(s) 4.47 1.17 -0.12; H(l) 3.50 3.07 2.47; H(l) -3.51 0.11 2.49; H(l) 4.66 -3.08 2.50"}}, "notes": ["The two faces' tops are bound in unlike ways, so their difference includes a change of path.", "In RPBE the reactant lies above the free molecule at this structure, so barriers and rates from that state mean little there."], "doubts": ["Some of these results are doubtful; see the notes after them."], "notes_on_the_results": {"doubts": ["Rh(CH2CHCHCH2)(Cp)* has a ring that lies on the surface, and holds its Rh by only one carbon, so it's well on the way to splitting.", "In rev-vdW-DF2 1 of 5 starts of Rh(CH2CHCHCH2)(Cp)* didn't stay as they were. The lowest of those became Rh(CH2CHCHCH2)* + (Cp)*, 0.58 eV below the given state, which may be short-lived.", "Rh(CH2CHCHCH2)(Cp)* on the clean face has a ring that lies on the slab, and holds its Rh by only one carbon, so it's well on the way to splitting.", "In rev-vdW-DF2 2 of 5 starts of Rh(CH2CHCHCH2)(Cp)* on the clean face didn't stay as they were. The lowest of those became Rh(CH2CHCHCH2)* + (Cp)*, 0.44 eV below the given state, which may be short-lived."]}, "run_times": ["a search for a fragment's layers with the learned potential PET-MAD (160 atoms): 1,438 s on 16 vCPUs (AMD EPYC).", "anneals by molecular dynamics, and relaxations with a learned potential, and not DFT (130 atoms): 100 s on one shared H100.", "relaxations with a learned potential, and not DFT (130 atoms): 1 s on one shared H100.", "rev-vdW-DF2 relaxation of a slab in our DFT code, 4 runs (130 atoms): 118 to 147 s each on 16 vCPUs (AMD EPYC).", "rev-vdW-DF2 single point on a slab in our DFT code, with a search for lower electronic states, 3 runs (130 to 151 atoms): 117 to 1,065 s each on 16 vCPUs (AMD EPYC).", "a search for a fragment's poses with the learned potential PET-MAD (121 atoms): 1,165 s on 16 vCPUs (AMD EPYC).", "a search for a step's saddles with the learned potential PET-MAD, 2 runs (121 to 151 atoms): 2,481 to 4,823 s each on 16 vCPUs (Intel Xeon).", "a search for a fragment's poses among spectators with the learned potential PET-MAD (151 atoms): 1,958 s on 16 vCPUs (AMD EPYC).", "rev-vdW-DF2 search for a saddle and its ends in our DFT code, with the learned potential PET-MAD choosing the steps (151 atoms): 6,654 s on 16 vCPUs (Intel Xeon).", "r²SCAN+rVV10 single point on a slab in our DFT code, with a search for lower electronic states, 2 runs (130 to 151 atoms): 287 to 947 s each on 16 vCPUs (AMD EPYC, Intel Xeon).", "optB88-vdW single point on a slab in our DFT code, with a search for lower electronic states, 2 runs (130 to 151 atoms): 89 to 151 s each on 16 vCPUs (AMD EPYC).", "RPBE single point on a slab in our DFT code, with a search for lower electronic states, 2 runs (130 to 151 atoms): 79 to 111 s each on 16 vCPUs (AMD EPYC).", "rev-vdW-DF2 force constants of an adsorbate by finite differences in our DFT code, 4 runs (151 atoms): 1,682 to 3,569 s each on 16 vCPUs (Intel Xeon)."]}